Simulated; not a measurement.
{"formula": "MoS2", "space_group": "P6_3/mmc", "property": "phonon spectrum", "method": {"name": "harmonic phonons by finite displacements in r²SCAN+rVV10", "program": "The DFT code for the forces and phonopy 4.13 for the interpolation, with our own scripts for the force constants and sums", "known_error": "In our tests of r²SCAN on insulators without moments, the highest optical frequency at Γ, without any longitudinal shift, was typically 1.3% from the measured one (91 crystals) and the entropy at 298 K 1.2% (62), with nine in ten within about 6 and 4%, but one soft polar mode was 30% too low."}, "notes": ["The force constants are from frozen waves at 8 distinct wavevectors, on a superlattice that is at least 11 Å across.", "The LO–TO splitting is from Born charges and ε∞ found by perturbation theory with r²SCAN.", "The sums over the modes are given whether or not the crystal survives to each temperature, and leave out anharmonicity and thermal expansion.", "An instability between the calculated wavevectors could be missed, as could a weak one to a uniform strain.", "The Debye temperature is that of a Debye spectrum with the same mean frequency, and can lie far from the usual one, which rests on the sound waves.", "The dispersion's lines are in the reciprocal axes of the conventional cell, and run from Γ up to the wave that doubles the primitive cell. A point with * is interpolated, which is least sure for the lowest branches, and can make a real mode imaginary. At ζ = 0 the longitudinal modes have their shift for that direction."], "caution": "Some of these results are doubtful; see the notes after them.", "structure": {"cell": {"a": 3.176, "c": 12.514}, "sites": [["Mo", "2b", 0, 0, 0.25], ["S", "4f", "1/3", "2/3", 0.1258]], "relaxed_in": "r²SCAN+rVV10", "starting_structure": "a calculated one from the Materials Project"}, "values": {"has_imaginary_modes": false, "highest_frequency_cm-1": 475, "optical_frequencies_at_gamma_cm-1": [24, 24, 48, 284, 284, 286, 286, 384, 384, 385, 385, 410, 416, 470, 475], "frequencies_at_zone_boundary_cm-1": {"A": [17, 17, 17, 17, 34, 34, 285, 285, 285, 285, 384, 384, 384, 384, 413, 413, 473, 473], "M": [157, 161, 173, 179, 236, 237, 307, 311, 332, 337, 359, 364, 364, 366, 387, 388, 407, 412], "L": [159, 159, 176, 176, 237, 237, 309, 309, 334, 334, 362, 362, 365, 365, 387, 387, 410, 410]}, "dispersion_cm-1": {"(ζ, 0, 0)": {"ζ = 0": [0, 0, 0, 24, 24, 48, 284, 284, 286, 286, 384, 385, 385, 385, 410, 416, 470, 475], "ζ = 1/8*": [36, 51, 66, 70, 99, 100, 288, 290, 300, 302, 376, 377, 382, 383, 411, 418, 456, 461], "ζ = 1/4*": [90, 99, 117, 121, 178, 181, 296, 299, 326, 332, 360, 363, 376, 377, 411, 418, 423, 427], "ζ = 3/8*": [145, 148, 152, 155, 223, 227, 304, 307, 336, 346, 356, 360, 368, 370, 393, 394, 409, 415], "ζ = 1/2": [157, 161, 173, 179, 236, 237, 307, 311, 332, 337, 359, 364, 364, 366, 387, 388, 407, 412]}, "(ζ, ζ, 0)": {"ζ = 0": [0, 0, 0, 24, 24, 48, 284, 284, 286, 286, 384, 385, 385, 385, 410, 416, 470, 475], "ζ = 1/6": [109, 112, 142, 143, 188, 192, 304, 306, 331, 337, 354, 357, 377, 379, 409, 411, 414, 415], "ζ = 1/4*": [166, 167, 183, 186, 220, 221, 323, 323, 333, 342, 350, 350, 376, 376, 380, 380, 399, 404], "ζ = 1/3": [183, 188, 188, 190, 240, 240, 320, 320, 339, 343, 345, 345, 370, 371, 380, 380, 395, 395], "ζ = 1/2": [157, 161, 173, 179, 236, 237, 307, 311, 332, 337, 359, 364, 364, 366, 387, 388, 407, 412]}, "(0, 0, ζ)": {"ζ = 0": [0, 0, 0, 24, 24, 48, 284, 284, 286, 286, 384, 384, 385, 385, 410, 416, 471, 475], "ζ = 1/8*": [5, 5, 9, 24, 24, 47, 284, 284, 286, 286, 384, 384, 385, 385, 410, 416, 471, 475], "ζ = 1/4*": [9, 9, 18, 23, 23, 44, 285, 285, 286, 286, 384, 384, 385, 385, 411, 415, 472, 475], "ζ = 3/8*": [14, 14, 20, 20, 27, 40, 285, 285, 286, 286, 384, 384, 384, 384, 412, 414, 472, 474], "ζ = 1/2": [17, 17, 17, 17, 34, 34, 285, 285, 285, 285, 384, 384, 384, 384, 413, 413, 473, 473]}}, "density_of_states": {"bin_width_cm-1": 25, "percent_of_modes": [0, 1, 2, 2, 3, 4, 8, 6, 3, 4, 0, 3, 10, 10, 15, 14, 12, 1, 1]}, "mean_frequency_cm-1": 296, "mean_frequency_by_element_cm-1": {"Mo": 245, "S": 321}, "debye_temperature_of_the_mean_frequency_K": 567, "widest_gap_cm-1": 44, "branch_groups": [{"branches": 6, "range_cm-1": [0, 240], "kinetic_energy_percent": {"Mo": 63, "S": 37}}, {"branches": 12, "range_cm-1": [284, 475], "kinetic_energy_percent": {"S": 82, "Mo": 18}}], "zero_point_energy_meV_per_atom": 55.0, "vibrational_free_energy_meV_per_atom": {"50 K": 55, "100 K": 53, "200 K": 44, "298 K": 27, "600 K": -65, "1000 K": -244}, "vibrational_entropy_J_per_K_mol_atoms": {"50 K": 1.1, "100 K": 4.4, "200 K": 13.1, "298 K": 20.7, "600 K": 36.5, "1000 K": 48.9}, "isochoric_heat_capacity_J_per_K_mol_atoms": {"50 K": 2.4, "100 K": 8.0, "200 K": 17.1, "298 K": 20.8, "600 K": 23.8, "1000 K": 24.5}, "isochoric_specific_heat_at_298_K_J_per_g_K": 0.39, "mean_on_site_force_constant_N_per_m": {"Mo": 419, "S": 210}, "rms_displacement_along_one_axis_at_298_K_Å": {"Mo": 0.067, "S": 0.077}, "rms_displacement_along_one_axis_at_0_K_Å": {"Mo": 0.032, "S": 0.045}, "rms_displacement_by_axis_at_298_K_Å": {"Mo": {"c": 0.082, "perpendicular to c": 0.058}, "S": {"c": 0.086, "perpendicular to c": 0.073}}}, "measured": ["Measured: Debye temperature 290 K.", "Measured: Debye temperature 290 K (calorimetric, fit at T near theta/2).", "Measured: heat capacity 15.2 cal/(mol K) (298 K).", "Measured: heat capacity 64 J/(mol K).", "Measured: highest zone-centre phonon 470 cm⁻¹ (300 K, infrared reflectivity).", "Measured: standard entropy 62.57 J/(mol K), or 20.86 J/(K·mol of atoms) (molybdenite, 298.15 K).", "Measured: standard entropy 62.57 J/(mol K) (molybdenite, 298.15 K).", "Measured: standard entropy 15.1 cal/(mol K) (298 K)."], "ground_state": {"method": "r²SCAN+rVV10", "program": "dft", "energy_above_hull_meV_per_atom": 5, "magnetic_order": "none"}, "notes_on_the_results": {"notes": ["The optical frequencies at Γ are without the shift of the longitudinal modes, which takes none above the highest.", "The zone's boundary is listed only where a wave doubles the cell. The softest mode there has 60% of its kinetic energy on Mo and 40% on S, and moves the atoms mostly perpendicular to c.", "The displacements are rough, since they rest on long waves that slide layers, chains or molecules past one another.", "The remaining notes are on the crystal's structure and ground state.", "The crystal lies 5 meV per atom above another structure of this formula, a measured one (COD 1531960) in space group P6_3/mmc too but with its atoms arranged differently.", "At its size, the gap in r²SCAN+rVV10 is typically 20 to 40% too narrow, by our tests, and can be under half the real one."]}, "run_times": {"this_property": ["r²SCAN+rVV10 single point (6 atoms, 432 k-points): 7 s on 4 vCPUs (AMD EPYC).", "r²SCAN+rVV10 single point, 21 runs: from 6 s (6 atoms, 432 k-points) to 54 s (36 atoms, 72 k-points) on 16 vCPUs (AMD EPYC), summing to 8.4 min.", "r²SCAN DFPT permittivity and Born charges with their ground state (6 atoms, 243 k-points, further k-points of its own for the field's response): 10 s on 4 vCPUs (AMD EPYC 9R45).", "phonopy, phonon spectrum and thermal properties from given force constants (6 atoms): 2 s on 4 vCPUs (AMD EPYC).", "phonopy, phonon density of states from given force constants (6 atoms): 2 s on 4 vCPUs (AMD EPYC).", "phonopy, phonon dispersion from given force constants (6 atoms): 1 s on 4 vCPUs (AMD EPYC).", "Together these used 2.3 vCPU-hours."]}}